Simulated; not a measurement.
{"material": "amorphous SiO₂/largely crystalline HfO₂ with an oxide layer of Po, at 3.6×10¹⁴ cations/cm²", "family": "thinner and thicker dipole layers between amorphous silica and largely crystalline hafnia", "design": {"dopant": "Po", "codopant": null, "share": 50, "cations": 4}, "added_cations_1e14_per_cm2": {"Po": 3.63}, "method": "Learned potentials made this structure. NEP89 quenched the two films, and PET-MAD relaxed them, and then, with every mass set to 25 u, melted the middle of the stack at 5000 K, held it at 3200 K for 4.5 ps, cooled it to 1400 K in 9 ps and then to 100 K, and relaxed it. r²SCAN at 500 eV (PAW, Γ point, dipole correction) then relaxed it for up to 12 steps, towards 0.12 eV/Å. Atoms tagged 0 stayed where the potentials put them, and those tagged 2 moved as one body. The undoped stacks' and crystalline oxides' values were calculated beforehand in the DFT code, with the same PAW files. A threshold shift is the vacuum step of a blank, which is the same stack with a layer of HfO₂, less this stack's. The blank's layer has as many cations as this one. What HSE06 adds to the blank is taken from a blank with eight. No cell was tested for whether bonds still join the silica to the hafnia.", "check_against_measurements": "At this dose the method failed its check. With La, Al and Y, mean shifts from the blank were 0.165 V off, where predicting no shift gives 0.166, though the three came out in the measured order. From the stack with no layer, which wasn't the check's zero, they were 0.05 V off. The measured values were interpolated or scaled from other doses, and the other elements and quantities are unchecked at this one. No measured shift was compared for Po.", "limits": "There is no silicon channel, gate metal or fixed charge, and the layer was put at the interface by hand. The potentials have no explicit long-range electrostatics. PET-MAD's energies favour large dipoles more than r²SCAN's do, so it probably exaggerates differences between layers. The slab's free faces can set its gap. The melt's height is fixed by an assumed volume for each oxide, which the added thickness mostly repeats.", "note": "This is one small glass. Its step scatters from glass to glass by 0.6 to 1.2 V, depending on the layer, so only the mean of many is a prediction. A state's shares are as the DFT code divides it among the atoms, and another division would give other shares.", "zero_of_the_shifts": "The blank only adds HfO₂ to HfO₂, which should shift nothing, yet its vacuum step lies 0.21 ± 0.05 V from that of the stack with no layer, for an unknown cause. So the zero of these shifts is unsure by about that much, and those from the blank were mostly more negative than the measured ones.", "threshold_shift_of_all_cells_V": {"mean": -0.795, "standard_error": 0.072, "cells": 125, "mean_from_the_stack_with_no_layer": -0.567}, "r2SCAN": {"vacuum_step_hafnia_less_silica_eV": -0.463, "slab_gap_eV": 2.554, "highest_filled_state_shares": {"Si": 0.02, "O": 0.95, "Hf": 0.02, "Po": 0.01}, "lowest_empty_state_shares": {"Si": 0.02, "O": 0.46, "Hf": 0.04, "Po": 0.48}, "threshold_shift_V": -0.939, "largest_force_left_eV_per_angstrom": 0.119, "dopants": {"Po": {"effective_coordination_number": 3.96, "oxygen_bond_angstrom": 2.113, "share_of_its_oxygens_on_Si": 0.5, "share_of_its_oxygens_on_Hf": 0.5}}, "Si_O_Si_bridges": 40, "oxygens_on_one_Si": 15, "O_O_bonds": 0}, "structure_from_the_learned_potentials": {"cell_angstrom": [10.5, 10.5, 28.0], "elements": "Si O O Si Si Si Si O O Si Si O Si O O O O O O Si O O Si O O O O Si O Si O Si O O O O O O Si O O O Si O Si O Si Si O Si O Si Si O O Si O O O O O O O Si O Si O O O O O O O O O Hf Hf Hf O O O Hf O Hf O Hf O Hf Hf Hf O O O Hf O O Hf Hf O O Hf Hf O O O Hf O O Hf O O Hf O O O O O Hf Hf O O Hf O O Hf O O Hf Hf O O O O O O O O O O O Hf O O O O O Po O O Po Po Po O O O O", "tags": "000110000011010101110110011001011111011101001111100011011110010010101010121212222212222122112112112121211122111211212122112212222111211211211122111111111111", "positions_angstrom": [[0.76, 0.581, 5.889], [4.452, 4.374, 8.055], [8.65, 3.185, 6.778], [5.912, 1.563, 17.963], [8.728, 5.353, 9.974], [4.683, 7.5, 6.588], [5.706, 1.906, 5.981], [0.191, 9.733, 6.596], [2.17, 0.05, 5.236], [8.631, 1.666, 6.189], [3.761, 8.228, 11.871], [7.625, 4.727, 18.451], [9.533, 9.768, 7.738], [9.647, 5.012, 13.456], [4.379, 6.017, 5.976], [3.26, 2.23, 12.243], [1.183, 1.844, 6.814], [3.087, 8.241, 10.408], [3.704, 4.45, 13.514], [8.352, 0.809, 12.254], [5.341, 3.475, 5.717], [5.69, 10.14, 9.376], [6.872, 3.425, 11.735], [3.704, 10.429, 7.491], [3.813, 7.754, 7.944], [4.058, 6.707, 12.376], [9.691, 6.088, 11.024], [9.352, 4.511, 7.382], [2.787, 3.875, 6.078], [2.866, 3.826, 12.306], [4.206, 8.718, 5.598], [0.43, 4.147, 14.03], [10.268, 9.939, 9.188], [1.316, 4.039, 12.621], [1.106, 5.017, 15.214], [7.487, 10.25, 11.338], [7.197, 1.58, 5.439], [5.382, 8.668, 11.651], [3.162, 4.426, 9.156], [5.066, 6.491, 9.955], [8.646, 0.603, 7.431], [3.36, 4.128, 10.745], [1.56, 3.396, 7.026], [2.054, 3.38, 8.571], [3.691, 7.078, 9.4], [7.511, 1.574, 18.209], [9.796, 6.416, 12.637], [4.376, 1.874, 11.14], [9.597, 1.139, 11.204], [7.62, 7.162, 7.737], [9.89, 1.242, 5.196], [4.726, 0.668, 8.522], [5.932, 10.04, 10.978], [7.639, 2.215, 12.515], [8.622, 8.436, 7.734], [10.429, 10.405, 10.672], [7.75, 6.555, 9.311], [3.85, 1.444, 9.654], [5.028, 0.554, 11.822], [9.582, 4.357, 8.978], [0.354, 4.46, 6.746], [8.484, 7.364, 12.949], [4.675, 0.869, 5.262], [4.265, 4.461, 6.43], [3.019, 9.084, 12.986], [3.661, 10.243, 5.866], [2.56, 5.927, 9.144], [8.454, 5.859, 7.153], [0.636, 7.23, 12.967], [5.608, 1.663, 7.598], [7.784, 4.274, 10.717], [6.298, 7.531, 6.85], [2.188, 8.648, 15.385], [6.495, 1.5, 22.802], [0.006, 10.443, 17.102], [5.057, 1.499, 21.276], [6.039, 8.518, 17.486], [10.313, 4.995, 21.272], [6.17, 10.248, 20.989], [8.94, 4.994, 22.74], [3.644, 6.755, 20.797], [10.307, 1.499, 21.273], [5.383, 0.117, 17.419], [5.055, 8.501, 21.282], [3.642, 10.252, 20.794], [7.643, 10.248, 22.374], [8.902, 3.239, 20.789], [3.284, 6.809, 18.671], [7.645, 6.747, 22.374], [7.646, 3.244, 22.372], [4.757, 8.567, 19.122], [5.291, 4.788, 15.592], [3.684, 8.504, 22.754], [0.748, 8.329, 17.068], [5.992, 6.902, 13.989], [8.896, 6.749, 20.79], [3.427, 10.385, 18.672], [8.947, 10.207, 18.487], [1.243, 8.5, 22.801], [1.964, 6.678, 17.136], [2.393, 6.749, 22.379], [0.888, 4.905, 17.236], [6.178, 3.248, 20.981], [9.87, 1.428, 19.223], [1.478, 0.435, 14.514], [3.357, 3.175, 18.625], [0.929, 3.247, 20.981], [6.501, 4.995, 22.802], [0.926, 1.639, 16.17], [9.983, 6.663, 17.113], [7.164, 6.803, 17.132], [2.394, 3.247, 22.375], [2.382, 1.505, 19.085], [10.076, 4.967, 19.108], [0.922, 6.749, 20.988], [2.159, 3.142, 16.94], [0.92, 10.25, 20.988], [8.65, 6.729, 18.584], [2.39, 10.25, 22.378], [8.936, 8.499, 22.744], [0.159, 2.664, 14.594], [5.915, 5.12, 17.433], [3.686, 1.5, 22.75], [3.651, 3.246, 20.793], [8.953, 3.184, 18.682], [6.17, 6.75, 20.991], [1.249, 4.996, 22.801], [10.307, 8.5, 21.274], [5.062, 4.996, 21.277], [10.062, 8.6, 15.129], [6.273, 4.508, 12.753], [2.27, 8.725, 18.482], [8.892, 10.25, 20.787], [4.779, 4.998, 19.117], [2.295, 4.911, 18.804], [6.496, 8.498, 22.804], [2.796, 0.478, 16.773], [7.861, 9.564, 16.644], [1.243, 1.502, 22.803], [7.576, 8.596, 18.903], [0.998, 9.084, 13.689], [5.029, 8.777, 15.644], [3.689, 4.998, 22.746], [8.936, 1.494, 22.747], [10.096, 8.495, 18.936], [10.1, 3.173, 17.092], [4.14, 6.128, 14.667], [5.687, 2.782, 10.85], [4.908, 1.53, 19.262], [3.617, 10.173, 15.055], [8.094, 8.814, 14.685], [6.249, 6.452, 11.984], [8.867, 10.49, 13.555], [0.787, 9.65, 11.68], [5.3, 2.957, 17.384], [4.688, 6.803, 17.277]]}, "structure_after_r2SCAN": {"cell_angstrom": [10.5, 10.5, 28.0], "elements": "Si O O Si Si Si Si O O Si Si O Si O O O O O O Si O O Si O O O O Si O Si O Si O O O O O O Si O O O Si O Si O Si Si O Si O Si Si O O Si O O O O O O O Si O Si O O O O O O O O O Hf Hf Hf O O O Hf O Hf O Hf O Hf Hf Hf O O O Hf O O Hf Hf O O Hf Hf O O O Hf O O Hf O O Hf O O O O O Hf Hf O O Hf O O Hf O O Hf Hf O O O O O O O O O O O Hf O O O O O Po O O Po Po Po O O O O", "tags": "000110000011010101110110011001011111011101001111100011011110010010101010121212222212222122112112112121211122111211212122112212222111211211211122111111111111", "positions_angstrom": [[0.76, 0.581, 5.889], [4.452, 4.374, 8.055], [8.65, 3.185, 6.778], [5.788, 1.601, 17.948], [8.67, 5.326, 9.957], [4.683, 7.5, 6.588], [5.706, 1.906, 5.981], [0.191, 9.733, 6.596], [2.17, 0.05, 5.236], [8.631, 1.666, 6.189], [3.667, 8.204, 11.872], [7.504, 4.77, 18.407], [9.533, 9.768, 7.738], [9.558, 5.02, 13.465], [4.379, 6.017, 5.976], [3.127, 2.22, 12.178], [1.183, 1.844, 6.814], [3.023, 8.241, 10.394], [3.674, 4.4, 13.466], [8.27, 0.785, 12.261], [5.341, 3.475, 5.717], [5.657, 10.133, 9.395], [6.819, 3.424, 11.738], [3.704, 10.429, 7.491], [3.813, 7.754, 7.944], [3.898, 6.686, 12.381], [9.606, 6.059, 11.024], [9.352, 4.511, 7.382], [2.787, 3.875, 6.078], [2.784, 3.829, 12.266], [4.206, 8.718, 5.598], [0.368, 4.184, 14.013], [10.258, 9.945, 9.19], [1.243, 4.094, 12.595], [1.06, 5.065, 15.18], [7.396, 10.205, 11.388], [7.197, 1.58, 5.439], [5.289, 8.651, 11.676], [3.152, 4.445, 9.142], [4.998, 6.478, 9.978], [8.646, 0.603, 7.431], [3.309, 4.164, 10.732], [1.56, 3.396, 7.026], [2.054, 3.38, 8.571], [3.65, 7.081, 9.396], [7.386, 1.605, 18.2], [9.64, 6.415, 12.626], [4.297, 1.865, 11.134], [9.489, 1.106, 11.184], [7.62, 7.162, 7.737], [9.89, 1.242, 5.196], [4.726, 0.668, 8.522], [5.848, 10.014, 11.007], [7.568, 2.197, 12.502], [8.622, 8.436, 7.734], [10.403, 10.428, 10.669], [7.705, 6.541, 9.296], [3.829, 1.447, 9.631], [4.948, 0.552, 11.83], [9.582, 4.357, 8.978], [0.354, 4.46, 6.746], [8.26, 7.271, 12.918], [4.675, 0.869, 5.262], [4.265, 4.461, 6.43], [2.949, 9.086, 12.988], [3.661, 10.243, 5.866], [2.524, 5.934, 9.093], [8.454, 5.859, 7.153], [0.426, 7.314, 12.946], [5.608, 1.663, 7.598], [7.698, 4.25, 10.669], [6.298, 7.531, 6.85], [2.128, 8.669, 15.383], [6.357, 1.542, 22.78], [-0.104, 10.476, 17.089], [4.919, 1.541, 21.254], [5.906, 8.56, 17.456], [10.174, 5.036, 21.25], [6.031, 10.29, 20.967], [8.802, 5.035, 22.718], [3.505, 6.796, 20.775], [10.169, 1.54, 21.251], [5.26, 0.158, 17.401], [4.916, 8.542, 21.26], [3.503, 10.294, 20.772], [7.504, 10.289, 22.352], [8.763, 3.281, 20.767], [3.182, 6.845, 18.652], [7.507, 6.788, 22.352], [7.508, 3.286, 22.35], [4.626, 8.598, 19.089], [5.09, 4.777, 15.599], [3.546, 8.546, 22.732], [0.634, 8.362, 17.076], [5.8, 6.86, 14.022], [8.757, 6.791, 20.768], [3.285, 10.432, 18.668], [8.837, 10.266, 18.48], [1.105, 8.541, 22.779], [1.854, 6.713, 17.124], [2.254, 6.791, 22.357], [0.778, 4.936, 17.227], [6.04, 3.289, 20.959], [9.748, 1.474, 19.195], [1.346, 0.452, 14.51], [3.238, 3.217, 18.615], [0.791, 3.288, 20.959], [6.363, 5.037, 22.78], [0.826, 1.671, 16.167], [9.859, 6.702, 17.085], [7.05, 6.852, 17.081], [2.256, 3.288, 22.353], [2.244, 1.554, 19.046], [9.95, 5.004, 19.069], [0.783, 6.79, 20.966], [2.056, 3.188, 16.91], [0.781, 10.292, 20.966], [8.529, 6.765, 18.557], [2.252, 10.292, 22.356], [8.798, 8.54, 22.722], [0.098, 2.705, 14.573], [5.794, 5.171, 17.398], [3.547, 1.541, 22.728], [3.512, 3.287, 20.771], [8.83, 3.228, 18.663], [6.032, 6.791, 20.968], [1.11, 5.038, 22.779], [10.168, 8.541, 21.252], [4.923, 5.038, 21.255], [9.977, 8.617, 15.134], [6.308, 4.506, 12.798], [2.15, 8.766, 18.464], [8.754, 10.291, 20.765], [4.653, 5.072, 19.075], [2.167, 4.944, 18.787], [6.358, 8.54, 22.782], [2.707, 0.531, 16.743], [7.74, 9.665, 16.583], [1.105, 1.544, 22.781], [7.45, 8.644, 18.842], [0.941, 9.127, 13.697], [5.025, 8.894, 15.552], [3.551, 5.039, 22.724], [8.797, 1.535, 22.725], [9.967, 8.53, 18.907], [9.99, 3.204, 17.07], [3.951, 6.066, 14.637], [5.591, 2.808, 10.9], [4.772, 1.57, 19.238], [3.533, 10.203, 15.048], [8.016, 8.838, 14.752], [6.164, 6.43, 12.072], [8.76, 10.484, 13.577], [0.781, 9.729, 11.694], [5.196, 3.006, 17.389], [4.56, 6.865, 17.212]]}, "run_times": ["melt and quench of 2 cells with the learned potential PET-MAD, 64 runs (156 atoms): 1,996 to 5,693 s each on 4 vCPUs (AMD EPYC, Intel Xeon).", "r²SCAN relaxation, 128 runs (156 atoms): 351 to 2,498 s each on 16 vCPUs (AMD EPYC, Intel Xeon).", "HSE06 single point, 4 runs (156 atoms): 860 to 1,402 s each on 16 vCPUs (AMD EPYC, Intel Xeon)."]}